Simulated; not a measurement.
{"formula": "RbYS2", "space_group": "R-3m", "property": "point defect", "of": {"defect": "Gd on Y's site"}, "method": {"name": "r²SCAN+rVV10 supercell at one k-point, searched from several starting structures in PBEsol, corrected for its size, and set against HSE06's band edges, with the 4f electrons of Gd held in the core, as many as Gd³⁺ has, but put in the valence for a final correction to the energy", "program": "VASP 6.6.1, with our DFT code for the band edges and the permittivity, and pydefect 0.10.1 for the correction", "known_error": "This sort of defect wasn't checked systematically, but donors' levels deeper than 0.1 eV were 0.4 eV from measured ones on average, and anion vacancies' 0.6 eV; any level at which the 4f shell of Gd gains or loses an electron is missing, and so is any charge that needs one; formation energies were 0.5 eV off for Schottky and Frenkel pairs, nearly all in halides, and a like calculation of neutral oxygen vacancies was 0.8 eV off. The correction for Gd's 4f electrons hasn't been checked against measurement."}, "notes": ["Charges from +2 to −2 were calculated, in a supercell of 48 atoms whose images lie 11.4 Å apart. There, at one mean-value k-point, away from Γ, VASP relaxed 15 defect structures with PBEsol, and then, with r²SCAN+rVV10, the best at each charge that the defect held. A relaxation stops, often at its first step in the second functional, once it is predicted to gain under 4 meV more in the first or 8 meV in the second, and that gain is counted. One that runs out of steps may have up to 50 meV left. The size correction (after Kumagai and Oba) uses a static permittivity of 7.2 to 12.4 by axis.", "An electron that might trap itself beside it wasn't sought. Only the nearest neighbours are listed, so longer bonds may be left out. HSE06 often makes so wide a gap too narrow, by a few tenths of an eV or, in the widest, by over 2 eV, so levels may lie further from one edge or both than is given, and one just inside the true gap may be missed. The edges' error also passes into the formation energies of charged states, and of those with a shallow or localised carrier.", "The remaining notes are on the crystal's structure and ground state.", "The gap in r²SCAN+rVV10 is typically 20 to 30% too narrow, by our tests."], "structure": {"cell": {"a": 4.046, "c": 22.828}, "sites": [["Rb", "3a", 0, 0, 0], ["Y", "3b", 0, 0, 0.5], ["S", "6c", 0, 0, 0.2313]], "relaxed_in": "r²SCAN+rVV10", "starting_structure": "a measured one from the Crystallography Open Database"}, "values": {"host_band_gap_eV": 3.27, "stable_charges": [0], "transition_levels": [], "formation_energy_with_fermi_level_at_valence_band_top_eV": {"+2": null, "0": 0.05}, "formation_energy_with_fermi_level_in_mid_gap_eV": 0.05, "growth_for_these_energies": {"favours_the_defect": "most", "chemical_potentials_from_elements_at_0_K_eV": {"Gd": -0.71, "Y": -0.89}, "in_equilibrium_with": ["solid RbGdS₂ from the Materials Project"]}}, "ground_state": {"method": "r²SCAN+rVV10", "program": "our DFT code", "energy_above_hull_meV_per_atom": 0, "magnetic_order": "none"}, "notes_on_the_results": {"notes": ["Aligned by the mean electrostatic potential, HSE06's valence-band top lies 0.37 eV below r²SCAN+rVV10's, and its conduction-band bottom 0.24 eV above r²SCAN+rVV10's, whose gap is 2.66 eV with the supercell's settings. Unless it is said below, a deep level stays put while those edges move, so its depth changes by that edge's shift.", "The defect came out neutral at every Fermi level, with no level in the gap, but it isn't known whether it can turn positive.", "At a charge of 0, it has 6 S at 2.78 Å, where Y had 6 S at 2.76 Å.", "At a charge of +2 it or the atoms near it can rearrange, but the best such structure that was found didn't come out stable: it has 6 S at 2.61 to 2.78 Å, where Y had 6 S at 2.76 Å, and lies 0.5 Å off the site, and 2 S atoms have moved 0.8 Å off their sites, and two S have formed a bond of 2.17 Å.", "The 4f electrons of Gd are held in the core, so any band edge, level or trapping that they would bring is left out. But the competing phases have those electrons in the valence. So VASP repeated the finished supercell that way at a charge of 0, with the atoms held and seven more unpaired electrons, and likewise the ferromagnetic metal. That moved the formation energy by +0.18 eV at 0, which the energies here include. The change at 0 is taken to hold at a charge of +2 too, where Gd's own state is much the same.", "With two or more holes, this defect may have a lower structure than the search found, since the atoms around it can then bond or move in more ways than were tried. So the values that this is likeliest to change aren't given, and the others are for the structures that were found."]}, "run_times": {"this_property": ["Our DFT code, r²SCAN single point, 2 runs (4 atoms): 4 s (100 k-points) and 6 s (392 k-points) on 4 vCPUs (AMD EPYC).", "Our DFT code, r²SCAN single point with band energies, 2 runs (4 atoms, 100 k-points): 4 s (bands at 8 k-points) and 6 s (bands at 68 k-points) on 4 vCPUs (AMD EPYC).", "Our DFT code, HSE06 single point (4 atoms, 100 k-points): 10 s on 16 vCPUs (AMD EPYC).", "Our DFT code, r²SCAN single point with band energies (4 atoms, 196 k-points, bands at 4 k-points): 5 s on 4 vCPUs (AMD EPYC).", "Our DFT code, r²SCAN DFPT Γ-point phonons, permittivity and Born charges with their ground state (4 atoms, 100 k-points, further k-points of its own for the field's response): 23 s on 4 vCPUs (AMD EPYC).", "pydefect, finite-size charge corrections, 16 runs: 2 to 4 s each on 4 vCPUs (AMD EPYC), summing to 35 s.", "Its runs, timed or not, include those on the perfect crystal, and any on an element, but not those behind its hull of competing phases."]}}